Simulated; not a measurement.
{"material": "amorphous Hf₀.₇Al₀.₃O₁.₃₅N₀.₃₄ on Si", "family": "amorphous insulators on silicon, germanium and other cubic channels", "design": {"channel": "Si", "host": "Hf", "guest": "Al", "share": 0.3, "nitrogen": 0.2}, "what": "one periodic stack of amorphous Hf₀.₇Al₀.₃O₁.₃₅N₀.₃₄ and Si(001), with two interfaces", "formula": "Al13Hf30N17O70Si88", "method": "A stack is periodic, with two abrupt interfaces on Si(001), and has no native oxide, interlayer, hydrogen or fixed charge. The insulator has just enough extra anions to take the electrons of the faces' cut bonds. The insulator was melted and quenched between the faces by the learned potential PET-MAD, with every mass set to 25 u, under restraints that keep the channel whole, its back bonds free of anions, the anions apart and the film unpolarised. Then r²SCAN relaxed it for up to about eight steps at one k-point, with the channel's inner planes held, and lined up the two sides by the potentials at their atoms. The insulator's edges are medians over 6 cells of the glass alone, which PET-MAD quenched and r²SCAN relaxed. They are from PBE0 with 1/ε∞ of exact exchange, in one snapshot of PET-MAD's zero-point and 300 K vibrations. The channel's edges are HSE06's at r²SCAN's lattice, with the valence edge raised as spin–orbit coupling raises r²SCAN's. The code is our DFT code, but for the channel's lattice and spin–orbit shift and the glass's ε∞, which are VASP's.", "check_against_measurements": {"summary": "This method failed its check, against internal photoemission from one group on 12 channels and photoemission from seven groups on silicon. Between channels, a change in the insulator's conduction edge over the channel's valence edge was 0.68 eV off (root mean square), where 0.5 was allowed and predicting no change gives 0.70. A change of insulator was 0.69 eV off for electrons, against 0.64, and 0.87 for holes, against 0.92. Without silica, both were about twice as far off as predicting no change. Against internal photoemission, the conduction edges of insulators other than silica lay 0.5 eV too low on silicon, on average, and 0.5 eV too high on germanium. Barriers for holes were 0.7 eV too high on average, and Al₂O₃'s and HfO₂'s on silicon 0.9 to 2.3 eV too high. Nine of the alloy channels weren't compared, SiGe among them. The channel's gap, which the barrier for electrons subtracts, is unchecked, as are the density, the permittivity and the bonds.", "properties": {}}, "caveats": ["The potential feels no long-range field, and it sets where the ions near the interface end up, and so the interface's dipole. Melting eight pairs again in r²SCAN moved their mean barriers by up to 0.7 eV, and the standard errors leave that out.", "A stack has a gap if r²SCAN gives it over 0.3 eV at its one k-point. The others are averaged in, and the mean is unsound if they are the majority.", "By our own rule, a cell is partly crystallised if its cations' strongest Bragg peak is over half a perfect crystal's. Glassy ones have 0.15 to 0.4 of it, and some lie between.", "The hybrid's gaps of these glasses can miss those of real films by about 2 eV either way. Silica's is 9.9 eV against a measured 8.9 (Afanas'ev and Stesmans, 2000)."], "against_photoemission": "This very pair wasn't compared. In the check's Al₂Hf₂O₇ on Si, the insulator's conduction edge over the channel's valence edge is 0.76 eV below one group's measured value, and the barrier for holes is 1.77 eV above one group's measured value. Nitrogen moves the valence edge, and this design may miss by another amount.", "this_stack": {"electron_barrier_ev": 1.745, "hole_barrier_ev": 2.038, "r2scan_gap_at_one_k_point_ev": 0.054}, "mean_of_all_stacks": {"electron_barrier_ev": 1.181, "hole_barrier_ev": 2.602, "percent_with_a_gap": 80.0}, "partly_crystallised": false, "strongest_bragg_peak_of_the_cations": 0.253, "mean_atom_of_the_channel_faces": {"bonds_to_insulator_anions": 1.875, "bonds_to_insulator_cations": 0.0, "bonds_along_the_face": 0.125, "share_with_under_four_bonds": 0.0}, "largest_force_left_ev_angstrom": 0.079, "quench_ps": 13.8, "structure_from_learned_potential": {"lattice_angstrom": [[10.88, 0.0, 0.0], [0.0, 10.88, 0.0], [0.0, 0.0, 29.652]], "sites_fractional": [["Si", 0.98, 0.9823, 0.4546], ["Si", 0.2622, 0.2881, 0.462], ["Si", 0.0056, 0.5347, 0.4654], ["Si", 0.2236, 0.7288, 0.461], ["Si", 0.5137, 0.0272, 0.4578], ["Si", 0.7248, 0.2241, 0.4572], ["Si", 0.4847, 0.4782, 0.4641], ["Si", 0.7709, 0.7812, 0.4649], ["Si", 0.1166, 0.3898, 0.4167], ["Si", 0.3667, 0.1355, 0.4153], ["Si", 0.1265, 0.8732, 0.4126], ["Si", 0.3752, 0.6232, 0.4177], ["Si", 0.6216, 0.3746, 0.4143], ["Si", 0.8709, 0.1248, 0.4112], ["Si", 0.6228, 0.8776, 0.4161], ["Si", 0.8676, 0.632, 0.4164], ["Si", 0.0011, 0.2544, 0.3689], ["Si", 0.2509, 0.0024, 0.3682], ["Si", 0.9977, 0.7484, 0.3676], ["Si", 0.2495, 0.5026, 0.3686], ["Si", 0.4975, 0.2511, 0.3673], ["Si", 0.7475, 0.9969, 0.3666], ["Si", 0.4988, 0.7493, 0.37], ["Si", 0.749, 0.501, 0.3692], ["Si", 0.125, 0.125, 0.321], ["Si", 0.375, 0.375, 0.321], ["Si", 0.125, 0.625, 0.321], ["Si", 0.375, 0.875, 0.321], ["Si", 0.625, 0.125, 0.321], ["Si", 0.875, 0.375, 0.321], ["Si", 0.625, 0.625, 0.321], ["Si", 0.875, 0.875, 0.321], ["Si", 0.0, 0.0, 0.2752], ["Si", 0.25, 0.25, 0.2752], ["Si", 0.0, 0.5, 0.2752], ["Si", 0.25, 0.75, 0.2752], ["Si", 0.5, 0.0, 0.2752], ["Si", 0.75, 0.25, 0.2752], ["Si", 0.5, 0.5, 0.2752], ["Si", 0.75, 0.75, 0.2752], ["Si", 0.125, 0.375, 0.2293], ["Si", 0.375, 0.125, 0.2293], ["Si", 0.125, 0.875, 0.2293], ["Si", 0.375, 0.625, 0.2293], ["Si", 0.625, 0.375, 0.2293], ["Si", 0.875, 0.125, 0.2293], ["Si", 0.625, 0.875, 0.2293], ["Si", 0.875, 0.625, 0.2293], ["Si", 0.0, 0.25, 0.1835], ["Si", 0.25, 0.0, 0.1835], ["Si", 0.0, 0.75, 0.1835], ["Si", 0.25, 0.5, 0.1835], ["Si", 0.5, 0.25, 0.1835], ["Si", 0.75, 0.0, 0.1835], ["Si", 0.5, 0.75, 0.1835], ["Si", 0.75, 0.5, 0.1835], ["Si", 0.125, 0.125, 0.1376], ["Si", 0.375, 0.375, 0.1376], ["Si", 0.125, 0.625, 0.1376], ["Si", 0.375, 0.875, 0.1376], ["Si", 0.625, 0.125, 0.1376], ["Si", 0.875, 0.375, 0.1376], ["Si", 0.625, 0.625, 0.1376], ["Si", 0.875, 0.875, 0.1376], ["Si", 0.0094, 0.9949, 0.0913], ["Si", 0.251, 0.2443, 0.089], ["Si", 0.9995, 0.5029, 0.0918], ["Si", 0.2469, 0.7493, 0.0905], ["Si", 0.5016, 0.0021, 0.0924], ["Si", 0.7514, 0.2457, 0.0925], ["Si", 0.5012, 0.5021, 0.0929], ["Si", 0.7522, 0.7427, 0.0914], ["Si", 0.12, 0.3763, 0.0466], ["Si", 0.3841, 0.1191, 0.0414], ["Si", 0.1269, 0.8711, 0.0406], ["Si", 0.3785, 0.6261, 0.0464], ["Si", 0.6257, 0.3746, 0.0494], ["Si", 0.8812, 0.1194, 0.0489], ["Si", 0.625, 0.8717, 0.0492], ["Si", 0.8734, 0.618, 0.043], ["Si", 0.9786, 0.2665, 0.0011], ["Si", 0.3079, 0.9462, 0.9997], ["Si", 0.968, 0.7665, 0.9955], ["Si", 0.2742, 0.4754, 0.0039], ["Si", 0.4927, 0.2749, 0.998], ["Si", 0.7743, 0.9692, 0.0051], ["Si", 0.4691, 0.7883, 0.0039], ["Si", 0.7619, 0.4685, 0.9979], ["O", 0.2475, 0.1585, 0.7912], ["O", 0.9799, 0.9749, 0.6784], ["N", 0.3873, 0.9854, 0.8449], ["O", 0.7393, 0.7476, 0.5176], ["O", 0.1388, 0.6633, 0.7714], ["O", 0.5076, 0.0496, 0.6953], ["Al", 0.0669, 0.3274, 0.6828], ["O", 0.8264, 0.7641, 0.6629], ["N", 0.1335, 0.386, 0.7965], ["O", 0.3063, 0.9594, 0.9448], ["Hf", 0.9655, 0.6304, 0.6665], ["N", 0.1725, 0.3248, 0.6296], ["N", 0.1233, 0.7562, 0.6762], ["O", 0.5463, 0.5185, 0.5116], ["O", 0.7855, 0.7048, 0.8943], ["O", 0.2574, 0.7432, 0.8963], ["O", 0.4509, 0.9733, 0.5032], ["Hf", 0.5587, 0.0606, 0.8329], ["O", 0.8617, 0.8401, 0.7518], ["Al", 0.5077, 0.3926, 0.7087], ["N", 0.9188, 0.5905, 0.7978], ["N", 0.4984, 0.7294, 0.8595], ["O", 0.9376, 0.492, 0.5124], ["O", 0.9753, 0.2985, 0.5646], ["Hf", 0.8131, 0.9174, 0.9024], ["O", 0.5118, 0.7682, 0.95], ["N", 0.5672, 0.262, 0.948], ["Al", 0.0591, 0.5171, 0.7699], ["O", 0.1306, 0.9217, 0.8013], ["Hf", 0.7523, 0.211, 0.9395], ["O", 0.3243, 0.5392, 0.6933], ["Al", 0.0969, 0.2241, 0.7795], ["O", 0.0616, 0.2086, 0.8496], ["N", 0.8566, 0.8632, 0.9754], ["Hf", 0.76, 0.5227, 0.767], ["Hf", 0.7868, 0.774, 0.5811], ["O", 0.5643, 0.8144, 0.6892], ["N", 0.5836, 0.4721, 0.653], ["O", 0.2565, 0.0632, 0.6605], ["O", 0.3734, 0.5159, 0.8219], ["Hf", 0.6437, 0.6371, 0.6777], ["O", 0.7935, 0.3507, 0.7815], ["O", 0.0555, 0.49, 0.709], ["O", 0.0231, 0.7352, 0.8601], ["O", 0.5937, 0.9283, 0.7807], ["O", 0.1492, 0.2326, 0.7207], ["Hf", 0.3165, 0.4776, 0.6295], ["O", 0.0384, 0.039, 0.5008], ["Al", 0.0636, 0.4097, 0.5946], ["Hf", 0.3412, 0.2076, 0.6116], ["Al", 0.8487, 0.8986, 0.6976], ["N", 0.8012, 0.5456, 0.6992], ["O", 0.8806, 0.8824, 0.474], ["Al", 0.2727, 0.9962, 0.8015], ["O", 0.4624, 0.5089, 0.9138], ["N", 0.4153, 0.2768, 0.6702], ["Hf", 0.2865, 0.5473, 0.8936], ["N", 0.7565, 0.0395, 0.6935], ["Hf", 0.3247, 0.3385, 0.8107], ["O", 0.258, 0.3615, 0.8769], ["Hf", 0.5556, 0.5083, 0.5793], ["Hf", 0.7695, 0.3898, 0.6479], ["Hf", 0.1291, 0.9384, 0.6426], ["Al", 0.7334, 0.8452, 0.7905], ["Hf", 0.6119, 0.6372, 0.9045], ["O", 0.3731, 0.3659, 0.995], ["O", 0.4751, 0.2428, 0.8426], ["Al", 0.8468, 0.3794, 0.5378], ["O", 0.7087, 0.2168, 0.6274], ["Hf", 0.9161, 0.5815, 0.8669], ["O", 0.9236, 0.3916, 0.8649], ["Al", 0.569, 0.1898, 0.6628], ["Hf", 0.4988, 0.6425, 0.8007], ["Hf", 0.3244, 0.1573, 0.7174], ["Hf", 0.3454, 0.9156, 0.5518], ["Hf", 0.5488, 0.3599, 0.8872], ["O", 0.3755, 0.3792, 0.476], ["N", 0.8462, 0.3411, 0.9807], ["O", 0.6319, 0.9647, 0.8816], ["O", 0.6774, 0.6941, 0.7842], ["Hf", 0.7871, 0.1885, 0.738], ["O", 0.9624, 0.7162, 0.5876], ["O", 0.6923, 0.5319, 0.9555], ["O", 0.7416, 0.4316, 0.5793], ["N", 0.906, 0.2617, 0.6792], ["O", 0.9449, 0.4807, 0.6271], ["O", 0.7121, 0.2809, 0.878], ["Al", 0.4881, 0.9051, 0.7342], ["O", 0.6595, 0.6677, 0.6077], ["O", 0.258, 0.0774, 0.5678], ["O", 0.4587, 0.8617, 0.5978], ["O", 0.7121, 0.0404, 0.962], ["O", 0.4167, 0.3654, 0.5859], ["O", 0.7387, 0.9408, 0.6031], ["O", 0.4082, 0.6041, 0.5972], ["O", 0.4144, 0.3118, 0.7525], ["O", 0.9457, 0.1668, 0.7758], ["O", 0.7153, 0.1327, 0.8004], ["O", 0.2367, 0.5342, 0.9566], ["Hf", 0.0511, 0.1013, 0.9057], ["O", 0.1942, 0.2565, 0.5092], ["Hf", 0.4061, 0.8615, 0.8948], ["O", 0.6211, 0.1239, 0.4736], ["Hf", 0.251, 0.6872, 0.7196], ["N", 0.866, 0.1031, 0.8928], ["O", 0.1866, 0.8454, 0.5862], ["O", 0.0161, 0.0548, 0.6014], ["O", 0.164, 0.5392, 0.5866], ["O", 0.0382, 0.7002, 0.954], ["Hf", 0.1235, 0.6934, 0.554], ["Al", 0.0933, 0.375, 0.8589], ["Al", 0.1029, 0.7795, 0.9088], ["O", 0.0301, 0.9219, 0.9105], ["O", 0.6447, 0.2861, 0.7072], ["O", 0.7874, 0.2724, 0.5027], ["O", 0.5685, 0.525, 0.7418], ["O", 0.0973, 0.53, 0.8802], ["N", 0.1079, 0.6423, 0.4862], ["N", 0.0532, 0.1923, 0.9608], ["Hf", 0.5739, 0.9451, 0.637], ["O", 0.2719, 0.781, 0.5115], ["O", 0.8416, 0.878, 0.8336], ["Hf", 0.0894, 0.1488, 0.5475], ["O", 0.3458, 0.9834, 0.7479], ["Hf", 0.8574, 0.2305, 0.8365], ["Hf", 0.0031, 0.7974, 0.7984], ["Hf", 0.8609, 0.109, 0.6406], ["O", 0.5009, 0.1051, 0.613], ["O", 0.4056, 0.7517, 0.7535], ["O", 0.6366, 0.5117, 0.8518]]}, "structure_after_r2scan": {"lattice_angstrom": [[10.88, 0.0, 0.0], [0.0, 10.88, 0.0], [0.0, 0.0, 29.652]], "sites_fractional": [["Si", 0.9808, 0.9843, 0.4541], ["Si", 0.2624, 0.2903, 0.4606], ["Si", 0.0076, 0.5345, 0.4641], ["Si", 0.2251, 0.7292, 0.4591], ["Si", 0.5142, 0.0282, 0.456], ["Si", 0.7269, 0.2256, 0.4565], ["Si", 0.4874, 0.4795, 0.4643], ["Si", 0.77, 0.7823, 0.4655], ["Si", 0.1167, 0.3899, 0.4148], ["Si", 0.3662, 0.1364, 0.414], ["Si", 0.1271, 0.875, 0.4118], ["Si", 0.3784, 0.6246, 0.417], ["Si", 0.6235, 0.3771, 0.4138], ["Si", 0.8727, 0.1265, 0.4103], ["Si", 0.6235, 0.8768, 0.4151], ["Si", 0.8676, 0.6335, 0.4156], ["Si", 0.0021, 0.2544, 0.368], ["Si", 0.2514, 0.003, 0.3676], ["Si", 0.9981, 0.7494, 0.3677], ["Si", 0.2514, 0.5034, 0.3686], ["Si", 0.4988, 0.2524, 0.3676], ["Si", 0.7485, 0.9974, 0.3669], ["Si", 0.5001, 0.7497, 0.3691], ["Si", 0.7502, 0.5019, 0.3687], ["Si", 0.125, 0.125, 0.321], ["Si", 0.375, 0.375, 0.321], ["Si", 0.125, 0.625, 0.321], ["Si", 0.375, 0.875, 0.321], ["Si", 0.625, 0.125, 0.321], ["Si", 0.875, 0.375, 0.321], ["Si", 0.625, 0.625, 0.321], ["Si", 0.875, 0.875, 0.321], ["Si", 0.0, 0.0, 0.2752], ["Si", 0.25, 0.25, 0.2752], ["Si", 0.0, 0.5, 0.2752], ["Si", 0.25, 0.75, 0.2752], ["Si", 0.5, 0.0, 0.2752], ["Si", 0.75, 0.25, 0.2752], ["Si", 0.5, 0.5, 0.2752], ["Si", 0.75, 0.75, 0.2752], ["Si", 0.125, 0.375, 0.2293], ["Si", 0.375, 0.125, 0.2293], ["Si", 0.125, 0.875, 0.2293], ["Si", 0.375, 0.625, 0.2293], ["Si", 0.625, 0.375, 0.2293], ["Si", 0.875, 0.125, 0.2293], ["Si", 0.625, 0.875, 0.2293], ["Si", 0.875, 0.625, 0.2293], ["Si", 0.0, 0.25, 0.1835], ["Si", 0.25, 0.0, 0.1835], ["Si", 0.0, 0.75, 0.1835], ["Si", 0.25, 0.5, 0.1835], ["Si", 0.5, 0.25, 0.1835], ["Si", 0.75, 0.0, 0.1835], ["Si", 0.5, 0.75, 0.1835], ["Si", 0.75, 0.5, 0.1835], ["Si", 0.125, 0.125, 0.1376], ["Si", 0.375, 0.375, 0.1376], ["Si", 0.125, 0.625, 0.1376], ["Si", 0.375, 0.875, 0.1376], ["Si", 0.625, 0.125, 0.1376], ["Si", 0.875, 0.375, 0.1376], ["Si", 0.625, 0.625, 0.1376], ["Si", 0.875, 0.875, 0.1376], ["Si", 0.0103, 0.9928, 0.0902], ["Si", 0.2514, 0.2441, 0.0885], ["Si", 0.004, 0.4982, 0.0902], ["Si", 0.2493, 0.746, 0.0896], ["Si", 0.5035, 0.9994, 0.0925], ["Si", 0.7518, 0.245, 0.093], ["Si", 0.5014, 0.5013, 0.0935], ["Si", 0.753, 0.7435, 0.0913], ["Si", 0.1291, 0.3763, 0.0417], ["Si", 0.3817, 0.1135, 0.0425], ["Si", 0.1289, 0.8655, 0.0384], ["Si", 0.3826, 0.6227, 0.0449], ["Si", 0.6251, 0.3744, 0.0505], ["Si", 0.8783, 0.1183, 0.0484], ["Si", 0.6271, 0.8719, 0.0477], ["Si", 0.8727, 0.6158, 0.0437], ["Si", 0.9701, 0.2709, 0.0022], ["Si", 0.3121, 0.9412, 0.9985], ["Si", 0.9699, 0.7553, 0.9948], ["Si", 0.2902, 0.4731, 0.9979], ["Si", 0.4977, 0.2635, 0.0023], ["Si", 0.778, 0.9636, 0.0026], ["Si", 0.4756, 0.7827, 0.0022], ["Si", 0.7553, 0.4737, 0.9989], ["O", 0.2533, 0.1528, 0.7908], ["O", 0.989, 0.986, 0.6773], ["N", 0.3954, 0.9714, 0.8414], ["O", 0.7336, 0.7504, 0.5172], ["O", 0.1415, 0.6624, 0.7701], ["O", 0.5121, 0.0484, 0.693], ["Al", 0.0716, 0.3245, 0.6837], ["O", 0.848, 0.7709, 0.6571], ["N", 0.144, 0.3813, 0.796], ["O", 0.3117, 0.962, 0.9436], ["Hf", 0.9635, 0.6239, 0.6726], ["N", 0.1728, 0.3282, 0.6294], ["N", 0.1276, 0.7589, 0.6754], ["O", 0.5479, 0.519, 0.5115], ["O", 0.7902, 0.7028, 0.8942], ["O", 0.2577, 0.7496, 0.8974], ["O", 0.4516, 0.9747, 0.5008], ["Hf", 0.5661, 0.0474, 0.8318], ["O", 0.8758, 0.8367, 0.747], ["Al", 0.5102, 0.3852, 0.7082], ["N", 0.9259, 0.5901, 0.7987], ["N", 0.4719, 0.7023, 0.8617], ["O", 0.9345, 0.4884, 0.5086], ["O", 0.9749, 0.303, 0.5649], ["Hf", 0.8117, 0.9052, 0.9022], ["O", 0.5216, 0.7593, 0.9485], ["N", 0.5822, 0.2327, 0.9553], ["Al", 0.0674, 0.5138, 0.7713], ["O", 0.1338, 0.9201, 0.7993], ["Hf", 0.7804, 0.2041, 0.9396], ["O", 0.3209, 0.5434, 0.691], ["Al", 0.1031, 0.2203, 0.78], ["O", 0.0694, 0.2091, 0.8492], ["N", 0.8588, 0.8526, 0.9754], ["Hf", 0.7606, 0.5259, 0.7734], ["Hf", 0.7882, 0.7741, 0.582], ["O", 0.5639, 0.8169, 0.6851], ["N", 0.5819, 0.4721, 0.6532], ["O", 0.2613, 0.063, 0.658], ["O", 0.376, 0.5113, 0.814], ["Hf", 0.6355, 0.6326, 0.6851], ["O", 0.7979, 0.3517, 0.78], ["O", 0.0564, 0.4839, 0.7107], ["O", 0.0282, 0.7389, 0.8597], ["O", 0.6005, 0.9302, 0.7771], ["O", 0.1533, 0.227, 0.7204], ["Hf", 0.3132, 0.4825, 0.6274], ["O", 0.0389, 0.0449, 0.4994], ["Al", 0.0616, 0.4143, 0.5957], ["Hf", 0.3461, 0.2099, 0.6108], ["Al", 0.8615, 0.901, 0.6939], ["N", 0.7997, 0.5484, 0.6998], ["O", 0.8802, 0.8838, 0.4712], ["Al", 0.2778, 0.9901, 0.7995], ["O", 0.485, 0.4892, 0.9045], ["N", 0.4193, 0.2739, 0.6695], ["Hf", 0.3104, 0.5612, 0.8858], ["N", 0.7634, 0.0392, 0.6916], ["Hf", 0.3347, 0.3297, 0.8108], ["O", 0.2738, 0.3617, 0.8762], ["Hf", 0.5589, 0.5176, 0.5811], ["Hf", 0.7691, 0.3933, 0.6481], ["Hf", 0.1338, 0.9371, 0.6421], ["Al", 0.7404, 0.8441, 0.7824], ["Hf", 0.6159, 0.6295, 0.9019], ["O", 0.3847, 0.3581, 0.9875], ["O", 0.4798, 0.222, 0.8447], ["Al", 0.8462, 0.3805, 0.5376], ["O", 0.7115, 0.2188, 0.626], ["Hf", 0.9311, 0.5828, 0.8687], ["O", 0.9355, 0.3934, 0.8653], ["Al", 0.573, 0.1877, 0.6614], ["Hf", 0.5049, 0.6381, 0.7986], ["Hf", 0.329, 0.1535, 0.7165], ["Hf", 0.3446, 0.9201, 0.5501], ["Hf", 0.5387, 0.3179, 0.8981], ["O", 0.3772, 0.3799, 0.4732], ["N", 0.8445, 0.3525, 0.9828], ["O", 0.6258, 0.9407, 0.8807], ["O", 0.6716, 0.7051, 0.7646], ["Hf", 0.7898, 0.1871, 0.7371], ["O", 0.9634, 0.7285, 0.5727], ["O", 0.6874, 0.5324, 0.955], ["O", 0.7428, 0.434, 0.579], ["N", 0.9087, 0.2652, 0.6776], ["O", 0.9445, 0.4921, 0.6269], ["O", 0.7139, 0.292, 0.8823], ["Al", 0.4926, 0.9037, 0.7314], ["O", 0.6606, 0.6692, 0.6098], ["O", 0.2607, 0.0842, 0.5646], ["O", 0.461, 0.8644, 0.594], ["O", 0.7293, 0.0284, 0.9553], ["O", 0.4167, 0.369, 0.5857], ["O", 0.7398, 0.9425, 0.6004], ["O", 0.4055, 0.6083, 0.5949], ["O", 0.4238, 0.2998, 0.7524], ["O", 0.9491, 0.1703, 0.7759], ["O", 0.7158, 0.1363, 0.7995], ["O", 0.2682, 0.5399, 0.9504], ["Hf", 0.0423, 0.0963, 0.9025], ["O", 0.1912, 0.2621, 0.507], ["Hf", 0.4118, 0.86, 0.8949], ["O", 0.6216, 0.1254, 0.4702], ["Hf", 0.2548, 0.6911, 0.7191], ["N", 0.8625, 0.0946, 0.8843], ["O", 0.1915, 0.8476, 0.5846], ["O", 0.0185, 0.0545, 0.599], ["O", 0.1619, 0.5409, 0.5844], ["O", 0.0334, 0.6879, 0.9511], ["Hf", 0.1283, 0.6968, 0.5517], ["Al", 0.1076, 0.3753, 0.8587], ["Al", 0.1043, 0.7779, 0.9098], ["O", 0.0273, 0.9186, 0.9114], ["O", 0.6493, 0.2835, 0.7055], ["O", 0.7874, 0.2725, 0.5021], ["O", 0.5646, 0.5171, 0.7408], ["O", 0.1171, 0.5344, 0.8749], ["N", 0.1136, 0.6384, 0.4828], ["N", 0.9979, 0.1892, 0.955], ["Hf", 0.5758, 0.9447, 0.634], ["O", 0.2727, 0.7866, 0.5082], ["O", 0.8373, 0.8674, 0.8293], ["Hf", 0.0898, 0.153, 0.5471], ["O", 0.3488, 0.9788, 0.7452], ["Hf", 0.8578, 0.236, 0.8349], ["Hf", 0.0059, 0.7957, 0.7976], ["Hf", 0.8656, 0.1127, 0.639], ["O", 0.5046, 0.107, 0.6106], ["O", 0.4128, 0.7518, 0.7507], ["O", 0.6575, 0.5518, 0.8337]]}, "definitions": "The barrier for holes is the channel's valence edge less the insulator's, and that for electrons is the insulator's conduction edge less the channel's. By our own rule, the glass's valence edge passes over one filled level for every 20 anions, which in oxides usually puts it 0.2 to 0.7 eV under the highest, and with nitrogen can put it further. Its conduction edge passes over up to as many empty levels that are spread over fewer than ten atoms.", "run_times": ["r²SCAN and HSE06 on the channel's crystal in our DFT code (8 atoms): 26 s on 16 vCPUs (Intel Xeon).", "melt, quench and vibrations of the glass with PET-MAD, 6 runs (107 atoms): 1,385 to 3,462 s each on 4 vCPUs (AMD EPYC, Intel Xeon).", "r²SCAN relaxation of the glass in our DFT code, 6 runs (107 atoms): 176 to 462 s each on 16 vCPUs (AMD EPYC, Intel Xeon).", "levels of the glass in our DFT code, once with HSE06 and twice with dielectric-dependent PBE0, 6 runs (107 atoms): 370 to 725 s each on 16 vCPUs (AMD EPYC, Intel Xeon).", "melt and quench of the insulator on the channel with PET-MAD, 10 runs (218 atoms): 1,037 to 1,689 s each on 16 vCPUs (AMD EPYC).", "r²SCAN relaxation of the stack in our DFT code, 10 runs (218 atoms): 164 to 442 s each on 16 vCPUs (Intel Xeon)."]}